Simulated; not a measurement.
{"formula": "CeU4CN4", "space_group": "R-3m", "property": "plasma frequency and Fermi velocity", "method": {"name": "r²SCAN", "program": "The DFT code and BoltzTraP2 26.3.1", "known_error": "In our tests on 28 metals, its plasma frequencies missed the measured ones by 13% in the median and were mostly too high, most of all in the magnets Fe and FeSn, at 1.7 and 2.6 times the measured."}, "notes": ["BoltzTraP2 interpolated the bands from 1344 irreducible k-points. The sums over the Fermi surface are at 300 K, without spin–orbit coupling. The plasma frequency is Drude's, unscreened. All electrons are taken to have one mean free path λ, which isn't calculated. Correlations that make electrons heavier are left out.", "In reality an actinide's 5f bands are much changed by spin–orbit coupling and by correlation, which are left out, so these figures are only a rough guide wherever those bands reach the Fermi level.", "These are the figures of the magnetic order that is given, and can change much with that order.", "Where Ce's 4f states lie at the Fermi level, their correlation can make the real velocity and plasma frequency far lower.", "The remaining notes are on the crystal's structure and ground state.", "r²SCAN leaves the 4f electron of trivalent Ce at the Fermi level, which can make an insulator a metal. A partly filled 4f shell has several states in r²SCAN, and a calculation can end in one that is up to 0.1 eV per atom above the lowest.", "A partly filled 5f shell has several states in r²SCAN, and a calculation can end in one that is up to 0.1 eV per atom above the lowest, with another gap and another ranking of the magnetic orders. In our tests, r²SCAN's volumes for metals with moments on uranium ran from 4% too small to 7% too large.", "DFT can miss strong correlation in the 5f bands of uranium, so the real states at the Fermi level may be quite different.", "r²SCAN can give a metal moments that are too large, or that the real one lacks, and can choose the wrong order."], "caution": "The crystal's structure or ground state is in some doubt; see the notes after the results.", "structure": {"cell": {"a": 3.472, "c": 43.811}, "sites": [["Ce", "3a", 0, 0, 0], ["U", "6c", 0, 0, 0.2005], ["U", "6c", 0, 0, 0.4003], ["C", "3b", 0, 0, 0.5], ["N", "6c", 0, 0, 0.0991], ["N", "6c", 0, 0, 0.2972]], "relaxed_in": "r²SCAN", "starting_structure": "a calculated one, made by putting other elements into a structure from the Materials Project or the Crystallography Open Database and relaxing it with the learned potential PET-OMat"}, "values": {"plasma_frequency_eV": 2.44, "rms_fermi_velocity_1e5_m_per_s": 2.06, "resistivity_times_mean_free_path_1e-16_ohm_m2": 18.5, "lowest_plasma_frequency_eV": 2.33, "highest_plasma_frequency_eV": 2.49, "resistivity_times_mean_free_path_along_best_axis_1e-16_ohm_m2": 17.1, "resistivity_times_mean_free_path_along_worst_axis_1e-16_ohm_m2": 22.1}, "ground_state": {"method": "r²SCAN", "program": "dft", "energy_above_hull_meV_per_atom": 17, "magnetic_order": "antiferromagnetic"}, "notes_on_the_results": {"notes": ["The plasma frequency is 2.49 eV in the ab plane and 2.33 along c, with a root mean square of 2.44. On their own k-mesh, these sums have 0.82 states per eV and atom at the Fermi level.", "The resistivity times λ is 17.1 × 10⁻¹⁶ Ω m² in the ab plane and 22.1 along c, with a harmonic mean of 18.5.", "The remaining notes are on the crystal's structure and ground state.", "The ground state's moments on uranium are the spins alone, without the orbital moments that spin–orbit coupling brings. The real moments on uranium, and their order, may be quite different, and in many such metals they vanish."]}, "run_times": {"this_property": ["r²SCAN single point with band energies, 13 runs (20 atoms, 392 k-points, spin-polarised): from 27 s (bands at 40 k-points) to 4.2 min (bands at 320 k-points) on 16 vCPUs, summing to 23 min.", "BoltzTraP2, band interpolation and Boltzmann transport, 5 runs (20 atoms, 34 bands): from 5 s (40 irreducible k-points) to 18 s (1,344 irreducible k-points) on 4 vCPUs (AMD EPYC), summing to 43 s.", "Together these used 6.1 vCPU-hours."]}}